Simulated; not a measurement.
{"property": "adsorption energy", "adsorbate": "HF", "adsorbate_name": "hydrogen fluoride", "adsorbate_formula": "HF", "surface": "bare Ag(111)", "series": ["Adsorption of the hydrides of C, N, O and F on bare Ag(111), changing the element", "Adsorption of the hydrogen halides on bare Ag(111), changing the halogen", "Adsorption of HF on the close-packed faces of bare metals, changing the metal"], "definition": "The energy of the slab with one adsorbate, less those of the relaxed clean slab and the free adsorbate, so that a negative one means binding. It has no zero-point, thermal or spin–orbit term.", "method": "Plane-wave PAW DFT, with a dipole correction and Gaussian smearing of 0.2 eV, extrapolated to none. r²SCAN+rVV10 relaxed the slabs at a cutoff of 570 eV with a shifted 2×2 mesh, and their energies are single points with a shifted 4×4 mesh. rev-vdW-DF2 and vdW-DF2 each relaxed the lowest structure and its references again, with no search of its own (so a looser form may be lower in it) and with the slab scaled to its own lattice, at 510 eV (570 for vdW-DF2). The free adsorbate is in a box, at Γ with 0.01 eV of smearing. The DFT code's cutoffs are the middle of a smooth edge, and its single points have its search for lower electronic states. The slab's runs have no spin.", "slab": "The slab was cut from the bulk crystal, with 4 atomic layers. The lowest 2 are held at the bulk's places. Its cell has 64 Ag, and one adsorbate on one side, which is 0.87 per nm².", "search": "The learned potential PET-MAD with D3 and another learned potential proposed poses from 208 starts and 24 further moves. DFT took a few steps in 10 trials, and went on to relax 4. The search was for the whole molecule, and didn't look for its reactions, whose products may lie much lower. Starts were put in contact, so a barrier may lie between the gas and a structure here.", "known_errors": "Against 16 measured energies of NH₃ and small organic molecules on Cu, Ag, Au and Pt, r²SCAN+rVV10 failed our check. It missed them by 0.22 eV on average (31% of their mean), always binding too strongly, and changes between like cases by 0.22 eV (42%). The other methods' errors in the energies were 11% in rev-vdW-DF2, 34% in vdW-DF2 and 55% in RPBE (4 cases). None of those adsorbates had F. Against the RPA on its own structures, on Cu, Ru, Mo and TiN, r²SCAN+rVV10 bound molecules more strongly by 0.42 eV on average (44%, in 38 cases), and atoms and radicals by 0.45 eV (12%, in 17). rev-vdW-DF2 did so by 21% and 13%. In 70 random cases, two searches that were at least as thorough as this one differed by over 0.05 eV in five (by up to 1.2 eV, or about 50%), and in a sixth only one of them found a minimum with the molecule whole. So a lower structure is missed in a few per cent or more. In 25 cases, 1.3 to 2 times the area moved the energy by 0.02 eV on average (1%), and 0.19 at most. On ten metallic faces two more held layers moved CO's and O's energies by 0.06 eV on average (2%), and by 0.13 at most.", "adsorption_energy_eV": {"r²SCAN+rVV10": -0.21, "rev-vdW-DF2": -0.15, "vdW-DF2": -0.14}, "agreement": "The 3 functionals agree on the sign. They span 0.07 eV, or 33% of r²SCAN+rVV10's value.", "in_r²SCAN+rVV10": {"geometry": {"about": "A bond here is a distance within 0.4 Å of the sum of two covalent radii, or 0.3 Å with H.", "binding": "No atom of it is within bonding distance of the surface, and it has no ordinary hydrogen bond.", "pair_that_comes_nearest_to_a_bond_ang": {"adsorbate F to surface Ag": 2.89}, "height_of_its_lowest_F_over_the_outermost_Ag_ang": 2.76, "its_most_changed_bonds_free_and_adsorbed_ang": {"F–H": [[0.921, 0.934]]}, "largest_move_in_the_slab_but_for_H_ang": {"Ag": 0.02}, "shortest_distance_to_its_periodic_images_ang": 10.9}, "parts_of_the_energy_eV": {"straining_the_slab": 0.0, "straining_the_adsorbate": 0.01, "joining_the_two_in_those_shapes": -0.22}, "rVV10's_term_within_the_whole_eV": -0.08, "bader_charges_e": {"net_on_the_adsorbate's_atoms": -0.06}, "dipole_of_the_free_adsorbate_debye": 1.79, "work_function_clean_and_covered_eV": [4.51, 4.78], "d_band_centre_of_the_clean_site_from_the_fermi_level_eV": {"Ag": -4.39}, "vibrations": {"about": "Harmonic and unscaled. The slab is fixed. Modes against the surface are rough, and those under 100 cm⁻¹ aren't listed.", "free_per_cm": [4092], "adsorbed_per_cm": [3775, 276, 109], "change_of_zero_point_energy_on_adsorption_eV": 0.01}, "structure": {"about": "In Å, from the slab's nearest atom, with z along the outward normal.", "cell_ang": [[11.53, 0.0, 0.0], [-5.765, 9.985, 0.0], [0.0, 0.0, 24.0]], "adsorbate": ["F 0.76 -0.42 2.75", "H 1.41 -0.80 2.20"], "nearest_atoms_of_the_slab": ["Ag 0.00 0.00 0.00", "Ag 2.90 -0.01 -0.02", "Ag 1.46 -2.50 -0.02", "Ag 1.45 2.49 -0.01", "Ag -1.44 -2.50 -0.01", "Ag 4.33 -2.50 0.00", "Ag -1.44 2.50 -0.01", "Ag -2.88 0.00 -0.01", "Ag 1.45 0.83 -2.35", "Ag 0.01 -1.67 -2.35"]}}, "as_the_other_functionals_relaxed_it": {"rev-vdW-DF2": {"lattice_longer_by_percent": 0.8, "distance_from_its_H_to_Ag_ang": 2.75}, "vdW-DF2": {"lattice_longer_by_percent": 6.2, "distance_from_its_H_to_Ag_ang": 2.83}}, "orbital_levels_from_the_vacuum_eV": {"about": "An empty level within 1.2 eV of the vacuum is left out.", "r²SCAN+rVV10": {"free_adsorbate": {"highest_filled": -10.07}}}, "runs_below": "They are those on the slab with its adsorbate, and any that ran out of memory. The references' had like inputs, and are left out with their warnings. The first steps were stopped after six on purpose, which the DFT code can call a failure.", "run_times": ["relaxations with a learned potential, and not DFT (66 atoms): 14 s on one shared H100.", "search for poses with the learned potential PET-MAD-S 1.6.0 and D3 (66 atoms): 624 s on 16 vCPUs (AMD EPYC).", "r²SCAN+rVV10 first steps from several poses in the DFT code, 3 runs (66 atoms): 426 to 1,249 s each on 8 vCPUs (AMD EPYC).", "r²SCAN+rVV10 relaxation, 3 runs (66 atoms): 84 to 354 s each on 8 vCPUs (AMD EPYC, Intel Xeon).", "r²SCAN+rVV10 forces at displaced structures, for vibrations, in the DFT code, 2 runs (66 atoms): 931 to 1,020 s each on 8 vCPUs (AMD EPYC).", "r²SCAN+rVV10 single point, 3 runs (66 atoms): 260 to 410 s each on 16 vCPUs (AMD EPYC).", "rev-vdW-DF2 relaxation (66 atoms): 327 s on 8 vCPUs (AMD EPYC).", "rev-vdW-DF2 single point (66 atoms): 90 s on 16 vCPUs (AMD EPYC).", "vdW-DF2 relaxation (66 atoms): 996 s on 8 vCPUs (AMD EPYC).", "vdW-DF2 single point (66 atoms): 101 s on 16 vCPUs (AMD EPYC)."]}